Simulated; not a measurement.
{"formula": "RbCdPuS3", "space_group": "P2_1/m", "property": "band gap", "method": {"name": "HSE06, without phonons or spin–orbit coupling", "program": "dft", "known_error": "We have no test on such magnets, and in our tests on four magnetic dioxides of actinides HSE06 missed the measured gap by 0.3 eV on average."}, "notes": ["Spin–orbit coupling, which is left out, splits a partly filled f shell, and may change this gap markedly.", "Coordinates of k are in the reciprocal axes of the conventional cell.", "The remaining notes are on the crystal's structure and ground state.", "A partly filled 5f shell has several states in r²SCAN, and a calculation can end in one that is up to 0.1 eV per atom above the lowest, with another gap and another ranking of the magnetic orders.", "r²SCAN puts the filled 5f levels of plutonium too high and the empty ones too low, so the real gap may be much wider than r²SCAN's.", "r²SCAN+rVV10 can choose the wrong magnetic order, or give one to a crystal that really has none."], "caution": "The crystal's structure or ground state is in some doubt; see the notes after the results.", "values": {"band_gap_eV": 2.07, "gap_type": "direct", "valence_top_at": "Γ", "conduction_bottom_at": "Γ", "least_direct_gap_eV": 2.07, "band_gap_with_spin_orbit_eV": null}, "structure": {"cell": {"a": 8.76, "b": 4.228, "c": 9.751, "beta": 106.38}, "sites": [["Rb", "2e", 0.2126, 0.25, 0.2377], ["Cd", "2e", 0.0893, 0.25, 0.6116], ["Pu", "2e", 0.6715, 0.25, 0.1383], ["S", "2e", 0.1154, 0.25, 0.8707], ["S", "2e", 0.5324, 0.25, 0.8491], ["S", "2e", 0.7865, 0.25, 0.46]], "relaxed_in": "r²SCAN+rVV10", "starting_structure": "a calculated one from the Alexandria database"}, "ground_state": {"method": "r²SCAN+rVV10", "program": "dft", "energy_above_hull_meV_per_atom": 62, "band_gap_eV": 0.59, "band_gap_with_spin_orbit_eV": 0.57, "magnetic_order": "ferromagnetic", "kind_of_order_is_decided_in_this_method": false}, "notes_on_the_results": {"notes": ["Both edges belong to the majority spin.", "The valence bands are as high at the zone-boundary point k = (0, 0, 0.5), to within 0.01 eV.", "HSE06 with spin–orbit coupling isn't set up here for magnets. The change that the coupling makes in r²SCAN+rVV10 would leave a gap of 2.05 eV, but what it does to this partly filled shell there needn't hold in HSE06.", "The remaining notes are on the crystal's structure and ground state.", "The ground state's moments on plutonium are the spins alone, without the orbital moments that spin–orbit coupling brings. The real moments on plutonium, and their order, may be quite different, or they may vanish.", "The magnetic order is undecided, since the lowest states are too close to rank with confidence."]}, "run_times": {"this_property": ["HSE06 single point with band energies, 2 runs (12 atoms, 30 k-points, bands at 8 k-points, spin-polarised): 9.2 to 10 min each on 16 vCPUs (Intel Xeon).", "PBEsol+U single point, 2 runs (12 atoms, 12 k-points, spin-polarised): 6 to 12 s each on 4 vCPUs (AMD EPYC).", "PBEsol+U search for the lowest filling of the orbitals (12 atoms, 12 k-points, spin-polarised, light settings): 38 s on 4 vCPUs (AMD EPYC).", "Together these used 5.2 vCPU-hours."]}}